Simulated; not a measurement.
{"reaction": "Zn(OMe)2 → ZnH(OMe) + HCHO", "what": "β-Hydride elimination from OMe in dimethoxozinc, in the gas", "ligands": {"OMe": "methoxo"}, "about": "Each species is calculated as one uncharged molecule in vacuum, in its lowest form found, whatever its form in a real solid, liquid or vapour. Molecules are chosen to fill series, and some have never been made.", "series": ["β-Hydride elimination from OMe in M(OMe)2, in the gas", "β-Hydride elimination from X in ZnX2, in the gas", "β-Hydride elimination from OMe in Zn(OMe)Z, in the gas"], "method": {"program": "The DFT code, in Gaussian basis sets, with all electrons and scalar relativity (X2C).", "structures": "Shapes, conformers and spins were searched with the learned potential OrbMol-v2. The lowest few of each spin were then relaxed in PBE0-D3(BJ), which also gave the harmonic vibrations. That used x2c-TZVPPall on C and H, and the energies' basis on other atoms.", "energies": "Single points on those structures, each with a search for lower electronic states, in x2c-TZVPPall (quadruple zeta from K on) with added diffuse functions, and with no counterpoise correction. Open shells are unrestricted, and so is a singlet where that lowers it. Each species has the spin that is lowest in ωB97M-V, which is the main method. ωB97M(2) is a double hybrid.", "CCSD(T)": "On restricted Hartree–Fock orbitals, in x2c-TZVPPall, plus MP2's change on going to x2c-QZVPPall with added diffuse functions. Hf to Hg instead have cc-pwCVTZ-PP and cc-pwCVQZ-PP, with core potentials. The valence is correlated, with any shells just under it, and the rest is frozen. It isn't extrapolated to a complete basis.", "thermal_terms": "An ideal gas at 1 bar, of rigid rotors with PBE0-D3(BJ)'s unscaled harmonic vibrations. The entropy of modes under about 100 cm⁻¹ is damped by Grimme's formula. Only one conformer counts, so entropies and free energies of floppy molecules are rough. All the methods share these terms, and the spin–orbit shift.", "charges_and_bond_orders": "Intrinsic charges and spin populations come from the DFT code's own form of intrinsic atomic orbitals, and bond orders are Wiberg–Mayer indices in similar orbitals.", "spin_orbit_coupling": "Only degenerate radicals' first-order lowering is counted, from their PBE0 orbitals, or for a free atom from the DFT code's built-in PBE atom."}, "check_against_measurements": "This kind of step is unchecked, as the check had no such case. On 16 measured enthalpies of reductive elimination (of H2, CH4, SiH4 or a halogen, mostly from groups 13 and 14), ωB97M-V is off by a mean of 11 kJ/mol (3.7%), and passes the marks that were set beforehand.", "check_of_the_search": "Of 139 random reactions that were searched again, with 2.5 times the effort and other random starts, 0 of 263 species and 2 of 32 saddles came out over 4 kJ/mol lower. The largest fall in a barrier was 41 kJ/mol (13%). The reaction enthalpies moved by a mean of 0.1 kJ/mol (0.04%). That leaves out 1 whose repeat hadn't ended.", "products_less_reactants": {"enthalpy_at_298_K_kJ_per_mol": {"ωB97M-V": 94.1, "PBE0-D3(BJ)": 106.3, "r²SCAN-D4": 104.6, "ωB97M(2)": 98.2, "CCSD(T)": 101.2}, "agreement": "The 5 values agree on its sign. They span 12 kJ/mol, or 13% of ωB97M-V's.", "its_parts_kJ_per_mol": {"ωB97M-V electronic energy": 114.2, "spin–orbit shift": 0.0, "PBE0-D3(BJ) zero-point energy": -21.8, "heating to 298 K": 1.7}, "PBE0-D3(BJ)_entropy_at_298_K_J_per_mol_K": 147, "ωB97M-V_Gibbs_energy_at_1_bar_kJ_per_mol": {"298 K": 50, "500 K": 19, "700 K": -13}, "D3(BJ)_dispersion's_part_of_PBE0's_value_kJ_per_mol": 4.2}, "barrier": {"path": "One step, in the reactant's spin, in which a hydrogen moves from the ligand's β carbon to the centre, through a four-membered ring. No other mechanism was searched, and one may be faster.", "search": "It's the lowest found in 24 tries with the learned potential OrbMol-v2, refined in PBE0-D3(BJ). It was followed downhill to both sides in PBE0-D3(BJ) too.", "check_against_measurements": "This reaction counts as unchecked, as the check had too few cases like it. A check on 9 measured activation energies (of β-hydride elimination from alkyls of B, Al and Ga, and of the decay of SiH4, Si2H6 and GeH4) missed its marks, as only 5 gave a saddle in PBE0. With ωB97M-V added for such saddles, 9 of the same cases give one, and ωB97M-V is off by a mean of 10 kJ/mol (6.3%), and most on Si2H6, whose saddle lies under its products. Its changes between like molecules are 83% off, and too few are clear for a verdict.", "from_the_separate_reactants_to_the_saddle_without_tunnelling": {"enthalpy_at_298_K_kJ_per_mol": {"ωB97M-V": 155.1, "PBE0-D3(BJ)": 152.4, "r²SCAN-D4": 142.9, "ωB97M(2)": 158.9, "CCSD(T)": 154.4}, "agreement": "The 5 values agree on its sign. They span 16 kJ/mol, or 10% of ωB97M-V's.", "its_parts_kJ_per_mol": {"ωB97M-V electronic energy": 172.2, "spin–orbit shift": 0.0, "PBE0-D3(BJ) zero-point energy": -15.7, "heating to 298 K": -1.4}, "PBE0-D3(BJ)_entropy_at_298_K_J_per_mol_K": -10, "ωB97M-V_Gibbs_energy_at_1_bar_kJ_per_mol": {"298 K": 158, "500 K": 159, "700 K": 161}, "D3(BJ)_dispersion's_part_of_PBE0's_value_kJ_per_mol": -1.4}, "saddle_in_PBE0-D3(BJ)": {"imaginary_wavenumber_cm⁻¹": 515, "breaking": [{"bond": "C–H", "length_Å": 1.653, "order": 0.42}, {"bond": "Zn–O", "length_Å": 2.049, "order": 0.1}], "forming": [{"bond": "Zn–H", "length_Å": 1.618, "order": 0.24}], "moving_hydrogen's_intrinsic_charge_e": -0.34, "centre's_intrinsic_charge_e": 1.46, "atoms_Å": "Zn 0.000 0.000 0.000; C 1.939 -1.334 -1.455; O 1.303 -1.180 -0.211; H 1.248 -1.636 -2.251; H 2.450 -0.422 -1.786; H 2.695 -2.120 -1.355; C -1.486 1.589 -0.407; O -0.770 1.272 -1.411; H -1.104 0.714 0.942; H -1.292 2.523 0.140; H -2.528 1.245 -0.338"}}, "rates": {"method": "Transition-state theory for this one path, with no tunnelling or recrossing. It's capped where the step or its reverse would outrun the collisions of hard spheres 5 Å across. It's the forward rate alone, in the high-pressure limit, so a small molecule at a reactor's pressure can be far slower, and a surface far faster. The rates aren't checked against measurements, and an error of 10 kJ/mol changes one 8-fold at 300 °C. The methods share their entropies, whose error can be tenfold too, and isn't in the spread.", "200 °C": {"log10_of_the_rate_per_s": {"ωB97M-V": -4.6, "PBE0-D3(BJ)": -4.3, "r²SCAN-D4": -3.3, "ωB97M(2)": -5.0, "CCSD(T)": -4.5}, "spread_across_methods_in_powers_of_ten": 1.8, "in_ωB97M-V": {"set_by": "the saddle", "ΔH_kJ_per_mol": 155, "log10_of_the_prefactor_of_exp(−ΔH/RT)_per_s": 12.5}}, "300 °C": {"log10_of_the_rate_per_s": {"ωB97M-V": -1.5, "PBE0-D3(BJ)": -1.2, "r²SCAN-D4": -0.4, "ωB97M(2)": -1.8, "CCSD(T)": -1.4}, "spread_across_methods_in_powers_of_ten": 1.5, "in_ωB97M-V": {"set_by": "the saddle", "ΔH_kJ_per_mol": 155, "log10_of_the_prefactor_of_exp(−ΔH/RT)_per_s": 12.6}}, "400 °C": {"log10_of_the_rate_per_s": {"ωB97M-V": 0.7, "PBE0-D3(BJ)": 0.9, "r²SCAN-D4": 1.6, "ωB97M(2)": 0.4, "CCSD(T)": 0.7}, "spread_across_methods_in_powers_of_ten": 1.2, "in_ωB97M-V": {"set_by": "the saddle", "ΔH_kJ_per_mol": 155, "log10_of_the_prefactor_of_exp(−ΔH/RT)_per_s": 12.7}}}, "species": [{"species": "Zn(OMe)2", "name": "dimethoxozinc", "formula": "C2H6O2Zn", "spin": "singlet", "starts_relaxed": {"by the learned potential": 32, "by DFT, until clearly higher": 1}, "in_PBE0-D3(BJ)": {"bonds_to_the_centre": [{"ligand": "OMe", "count": 2, "distances_Å": {"Zn–O": 1.752}, "bond_order": 0.48, "relaxed_force_constant_N_per_m": 369, "ligand's_intrinsic_charge_e": -0.71}], "angles_degrees": {"O–Zn–O": [174]}, "centre's_charge_e": {"intrinsic": 1.42, "Bader": 1.23}, "dipole_moment_D": 1.25, "highest_filled_level_eV": -7.48, "orbital_gap_eV": 6.46, "zero_point_energy_kJ_per_mol": 217.2, "entropy_at_298_K_J_per_mol_K": 368, "strongest_harmonic_infrared_bands_[cm⁻¹,km/mol]": [[692, 70], [1131, 437], [2986, 219], [3038, 110], [3071, 78]], "atoms_Å": "Zn 0.000 0.000 0.000; C 2.428 -1.155 -0.774; O 1.271 -1.205 0.018; H 2.208 -1.199 -1.848; H 3.033 -0.258 -0.591; H 3.047 -2.024 -0.530; C -1.634 2.079 0.910; O -1.383 1.075 -0.038; H -1.775 1.681 1.922; H -0.839 2.833 0.953; H -2.558 2.592 0.627"}}, {"species": "ZnH(OMe)", "name": "hydrido(methoxo)zinc", "formula": "CH4OZn", "spin": "singlet", "starts_relaxed": {"by the learned potential": 32, "by DFT, until clearly higher": 3}, "in_PBE0-D3(BJ)": {"bonds_to_the_centre": [{"ligand": "H", "count": 1, "distances_Å": {"Zn–H": 1.495}, "bond_order": 0.68, "relaxed_force_constant_N_per_m": 244, "ligand's_intrinsic_charge_e": -0.44}, {"ligand": "OMe", "count": 1, "distances_Å": {"Zn–O": 1.759}, "bond_order": 0.38, "relaxed_force_constant_N_per_m": 352, "ligand's_intrinsic_charge_e": -0.76}], "angles_degrees": {"H–Zn–O": [175]}, "centre's_charge_e": {"intrinsic": 1.2, "Bader": 0.94}, "dipole_moment_D": 1.13, "highest_filled_level_eV": -7.35, "orbital_gap_eV": 6.81, "zero_point_energy_kJ_per_mol": 125.3, "entropy_at_298_K_J_per_mol_K": 296, "strongest_harmonic_infrared_bands_[cm⁻¹,km/mol]": [[489, 71], [503, 73], [1149, 205], [2044, 88], [2980, 118]], "atoms_Å": "Zn 0.000 0.000 0.000; H 1.025 -0.947 -0.536; C -1.463 1.716 1.744; O -1.270 1.111 0.498; H -1.622 0.987 2.549; H -0.622 2.358 2.038; H -2.355 2.349 1.696"}}, {"species": "HCHO", "name": "formaldehyde", "formula": "CH2O", "smiles": "C=O", "spin": "singlet"}], "run_times": ["search over shapes, conformers and spins, with the learned potential OrbMol-v2, 3 runs (4 to 11 atoms): 12 to 37 s each on 4 vCPUs (AMD EPYC, Intel Xeon).", "PBE0-D3(BJ) relaxations and vibrations, in the DFT code, 3 runs (4 to 11 atoms): 8 to 137 s each on 4 vCPUs (AMD EPYC).", "single points in four functionals, with PBE0's charges and bond orders, in the DFT code, 4 runs (4 to 11 atoms): 11 to 78 s each on 4 vCPUs (AMD EPYC).", "CCSD(T) in a triple-zeta basis, and MP2 in a quadruple-zeta one, in the DFT code, 2 runs (11 atoms): 43 to 47 s each on 16 vCPUs (AMD EPYC).", "CCSD(T) in a triple-zeta basis, and MP2 in a quadruple-zeta one, in the DFT code (7 atoms): 21 s on 8 vCPUs (AMD EPYC).", "CCSD(T) in a triple-zeta basis, and MP2 in a quadruple-zeta one, in the DFT code (4 atoms): 4 s on 4 vCPUs (AMD EPYC).", "search for the saddle point, with the learned potential OrbMol-v2 (11 atoms): 116 s on 4 vCPUs (AMD EPYC).", "PBE0-D3(BJ) saddle search and vibrations, in the DFT code (11 atoms): 339 s on 4 vCPUs (AMD EPYC)."]}